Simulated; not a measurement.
{"material": "amorphous Si₄₈C₂₄B₁₇N₁₁ at 2.307 g/cm³", "nominal_atomic_percent": {"B": 17.0, "C": 24.0, "N": 11.0, "Si": 48.0}, "how_its_cells_were_made": "Learned potentials (NEPs) cooled 6 melts of about 100 atoms (starting temperature 3200 to 3700 K) at 7 to 31 K/ps, at the stated density. Of several coolings of each, the amorphous one of lowest energy was annealed by the learned potential PET-MAD. The amorphous ones were 1 from NEP89 and 5 from the NEP fitted to PBEsol. VASP, in r²SCAN+rVV10 without spin, then relaxed each glass's atoms at 0 K. Springs hindered gas molecules from forming while it was hot. The density is an input. So fast a quench leaves far more dangling bonds than a real film has, and the composition may really crystallise or unmix.", "cell": "Number 4 of 6. One cell's values scatter about the glass's.", "atoms_in_the_cell": {"B": 17, "C": 24, "N": 11, "Si": 48}, "structure": {"method": "A learned potential's quench, last relaxed in r²SCAN+rVV10 by our DFT code.", "cubic_cell_side_angstrom": 11.243, "positions_angstrom": {"B": [[5.51, 1.89, 4.64], [5.95, 3.53, 4.54], [7.33, 7.64, 4.48], [10.06, 5.94, 4.47], [8.97, 9.68, 4.55], [5.16, 1.65, 6.28], [8.91, 10.28, 2.1], [0.02, 1.79, 10.78], [10.2, 7.64, 4.45], [4.89, 4.06, 10.28], [2.89, 5.38, 9.33], [6.66, 0.01, 1.24], [3.4, 7.0, 3.83], [4.07, 3.27, 8.27], [1.08, 2.74, 1.75], [6.72, 9.71, 3.21], [8.91, 0.59, 11.1]], "C": [[4.11, 3.81, 0.4], [9.57, 0.53, 7.45], [2.79, 2.35, 8.27], [10.04, 2.66, 5.29], [4.15, 0.49, 6.64], [6.39, 3.72, 9.93], [6.58, 5.46, 7.2], [8.27, 1.15, 9.8], [1.52, 4.65, 9.77], [9.39, 5.62, 5.89], [8.59, 2.15, 2.76], [8.79, 3.61, 8.09], [10.33, 5.0, 3.31], [8.11, 10.76, 0.78], [10.17, 10.65, 5.04], [8.77, 8.23, 5.03], [1.44, 1.92, 0.35], [1.64, 4.26, 1.69], [5.38, 2.54, 7.61], [10.51, 10.43, 2.14], [4.06, 5.98, 3.02], [6.14, 1.41, 0.72], [0.67, 9.38, 7.52], [0.53, 3.93, 7.01]], "N": [[8.18, 10.02, 3.31], [6.29, 8.64, 4.09], [6.93, 6.26, 4.42], [10.15, 1.21, 0.28], [1.02, 0.91, 6.35], [0.21, 8.31, 4.17], [7.33, 3.62, 4.98], [11.11, 2.24, 9.41], [4.09, 4.46, 9.14], [0.01, 2.29, 2.59], [5.9, 10.44, 2.2]], "Si": [[1.68, 5.19, 6.09], [9.93, 4.03, 6.63], [2.45, 9.03, 7.56], [3.42, 10.27, 9.66], [8.64, 10.81, 8.83], [9.15, 7.34, 6.74], [3.36, 5.18, 1.51], [11.11, 10.85, 6.73], [9.51, 2.0, 8.68], [0.56, 2.49, 5.69], [9.24, 0.98, 5.62], [8.03, 9.26, 10.75], [0.11, 6.0, 9.79], [0.32, 9.78, 0.65], [10.15, 1.1, 1.99], [10.03, 3.21, 3.5], [7.54, 6.64, 8.35], [2.92, 6.8, 11.04], [2.25, 0.07, 0.31], [4.99, 6.29, 6.47], [0.18, 10.06, 3.75], [4.13, 10.14, 1.79], [6.77, 1.97, 10.36], [4.88, 2.52, 1.54], [2.52, 3.22, 4.83], [2.96, 6.6, 7.63], [1.15, 3.22, 8.63], [7.5, 4.71, 11.12], [7.49, 1.92, 4.41], [1.28, 6.87, 4.21], [7.29, 2.92, 1.63], [4.83, 8.27, 5.01], [2.66, 10.72, 3.69], [9.11, 5.08, 9.38], [7.64, 5.2, 5.6], [10.9, 8.0, 8.24], [0.47, 5.58, 2.25], [0.71, 7.31, 0.53], [5.31, 5.44, 4.23], [3.87, 1.71, 3.54], [6.77, 3.78, 8.07], [2.62, 1.57, 6.59], [4.22, 1.0, 8.45], [2.2, 3.59, 11.23], [10.19, 9.4, 10.0], [6.6, 7.37, 10.54], [3.64, 10.14, 5.8], [4.43, 8.57, 11.09]]}}, "density": {"method": "It's an input.", "g_per_cm3": 2.31}, "pressure": {"method": "The static pressure at that density, in r²SCAN+rVV10 by our DFT code.", "known_error": "It was within 1.5 GPa of VASP's in 19 films. It depends on the quench, and isn't a prediction of a deposited film's stress.", "gpa": -5.5}, "thermal_conductivity": {"method": "Calculated by the harmonic theory of Allen and Feldman, in r²SCAN+rVV10 without spin, by our plane-wave PAW DFT code. That relaxed the cell's atoms again at its volume, to 0.003 eV/Å, and found its force constants by perturbation theory, at 500 eV and the k-point (¼, ¼, ¼). They were interpolated to 4×4×4 wavevectors. The long-ranged forces of the Born charges are left out in this cell, where the filled and empty levels at that k-point, which may be a defect's, lie within 0.5 eV, and the levels there are smeared by 0.05 eV. A mode's diffusivity sums its couplings to the others by the heat flux, and we gave that sum's delta function a Gaussian's standard deviation of 1.5 meV, which is four spacings of the lower half of the modes. The modes have Bose–Einstein statistics, and the structure is frozen at every temperature. Anharmonicity, the long free paths of sound waves, any electrons' heat and a film's interfaces are left out.", "known_error": "It failed its check, and can read far too low. For 17 films of silicon nitride, silicon and carbon at room temperature, it gave a median 0.7 of the measured value, and 0.4 to 1.0 for eight in ten. It told them apart no better than one constant does. Hydrogenated silicon came out at a third of the measured value, and a bulk diamond-like carbon at under a tenth. Three carbon films read 0.8 to 1.5 at room temperature, and 0.4 to 0.9 at 100 K.", "cautions": ["Some of these results are doubtful; see the notes after them."], "at_300_k_w_per_m_k": 0.851, "along_x_y_and_z_at_300_k_w_per_m_k": [0.887, 0.856, 0.811], "by_temperature_w_per_m_k": {"100 K": 0.403, "150 K": 0.59, "200 K": 0.714, "250 K": 0.796, "300 K": 0.851, "400 K": 0.919, "500 K": 0.956, "600 K": 0.978}, "notes_on_the_results": {"cautions": ["In this cell, halving or doubling the Gaussian changes the value at 100 K by 17%."]}}, "run_times": ["r²SCAN+rVV10 relaxation, perturbation theory and Allen–Feldman sums in our DFT code (100 atoms): 507 s on 16 vCPUs (AMD EPYC)."]}